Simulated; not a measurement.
{"formula": "Ba2GeSe4", "space_group": "P2_1/m", "property": "orbital make-up of the electronic states", "method": {"name": "r²SCAN+rVV10, with Löwdin's projections of the states", "program": "our DFT code", "known_error": "In our tests on 61 crystals, our DFT code and VASP agreed within 0.05 eV on a centre and 1 point on a share nine times in ten, but another choice of orbitals often changes a share by 10 to 60% of itself, and typically moves a centre by 0.1 eV, or by 0.3 for an early metal's d and 0.7 for a metal's p."}, "notes": ["Our DFT code projects the states on free atoms' orbitals, made orthogonal by Löwdin's method, and our own script averages over energy, so counts and shares are approximate.", "A shell's centre is the mean energy of the middle 80% of its filled states, over all its element's atoms, and its marks are the means around their 10% and 90% points. Its count includes its share of the bonds, so a formally empty shell has one too.", "Energies are from the valence-band top, and states are counted down to −17 eV. A shell may have gaps between its marks, so its centre is a mean and needn't be a level. Weight in a distant band can pull a mark far out, and the centre too.", "The shares of the highest filled and the lowest empty state are means over any states that are degenerate with them. Those within 0.3 eV can differ, since a flatter band nearby can outweigh that state.", "The rest of the states lies in shells that aren't named, such as most elements' outer s, or in no orbital, as between the atoms. Most metals' empty p shells aren't projected on, so their neighbours' counts and shares take in part of that weight.", "The empty d shell of Ba is projected on for the shares, and not for the counts.", "The d shell of Ba is wide enough to take in part of the neighbours' states, so its weight in the filled states can be too high.", "These states are calculated without spin–orbit coupling, which would split Ba 5p and Se 4p.", "The remaining notes are on the crystal's structure and ground state.", "The gap in r²SCAN+rVV10 is typically 20 to 30% too narrow, by our tests."], "values": {"filled_shells": {"Ba 5p": {"electrons_per_atom": 6.0, "centre_eV": -12.57, "lower_mark_eV": -13.2, "upper_mark_eV": -11.7}, "Ge 4s": {"electrons_per_atom": 1.2, "centre_eV": -9.56, "lower_mark_eV": -14.0, "upper_mark_eV": -7.2}, "Ge 4p": {"electrons_per_atom": 2.4, "centre_eV": null, "lower_mark_eV": null, "upper_mark_eV": -2.9}, "Se 4p": {"electrons_per_atom": 4.9, "centre_eV": -1.8, "lower_mark_eV": -4.4, "upper_mark_eV": -0.6}}, "shares_within_0.3_eV_of_the_valence_band_top_percent": {"Se 4p": 93, "Ba 5d": 3, "Ge 4p": 1, "the rest": 3}, "shares_within_0.3_eV_of_the_conduction_band_bottom_percent": {"Se 4p": 43, "Ge 4s": 29, "Ba 5d": 12, "Ge 4p": 1, "the rest": 15}, "shares_of_the_highest_filled_state_percent": {"Se 4p": 94, "Ba 5d": 2, "Ge 4p": 1, "the rest": 2}, "shares_of_the_lowest_empty_state_percent": {"Se 4p": 40, "Ge 4s": 27, "Ba 5d": 9, "Ge 4p": 2, "the rest": 23}}, "structure": {"cell": {"a": 7.001, "b": 7.081, "c": 9.173, "beta": 109.15}, "sites": [["Ba", "2e", 0.2135, 0.25, 0.0463], ["Ba", "2e", 0.2852, 0.25, 0.577], ["Ge", "2e", 0.7934, 0.25, 0.2111], ["Se", "2e", 0.5866, 0.25, 0.3681], ["Se", "2e", 0.6311, 0.25, 0.9409], ["Se", "4f", 0.0114, 0.5097, 0.2735]], "relaxed_in": "r²SCAN+rVV10", "starting_structure": "a measured one from the Crystallography Open Database"}, "ground_state": {"method": "r²SCAN+rVV10", "program": "our DFT code", "energy_above_hull_meV_per_atom": 0, "magnetic_order": "none"}, "notes_on_the_results": {"notes": ["Part of Ge 4p lies far down, among the s bands, which pull its lower mark down to −12.6 eV, and can pull its centre too, which comes out at −5.63 eV, so neither is given as a value.", "The highest energy at which Ba 5p holds most of the states is −12.17 eV, with no empty range between that and the next filled states."]}, "run_times": {"this_property": ["Our DFT code, r²SCAN+rVV10 single point with density of states, 2 runs (14 atoms, 48 k-points, 504-point k-mesh for the density of states): 42 to 55 s each on 16 vCPUs (AMD EPYC).", "Of these, the runs added for the analysis of the shells (methods run: r²SCAN+rVV10) used 11 vCPU-minutes.", "Of these, the runs added for the analysis of the band edges (methods run: r²SCAN+rVV10) used 15 vCPU-minutes.", "A calculation may also rest on runs that weren't added for it."]}}